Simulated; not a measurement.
{"material": "amorphous Be₂Y₂O₅ on GaN", "family": "amorphous insulators on GaN and silicon carbide", "design": {"channel": "GaN", "host": "Be", "guest": "Y", "share": 0.5, "nitrogen": 0}, "what": "one cell of amorphous Be₂Y₂O₅", "formula": "Be26Y26O65", "method": "Quenched from the melt with the learned potential PET-MAD, which also gave the vibrations, and relaxed with its cell in r²SCAN (our DFT code). The gap with vibrations is from one snapshot, so its difference from the gap at rest is noisy. A gap is at Γ. It passes over one filled level for every 20 anions, and up to as many empty ones that are spread over fewer than ten atoms. The optical permittivity is from r²SCAN in VASP.", "check_against_measurements": {"summary": "Barriers for holes were compared with 18 photoemission values from three groups, mostly of simple oxides on GaN. A change of insulator within one group's values was 0.63 eV off, against 1.03 eV for predicting no change, but among the metal oxides alone it was hardly better than predicting no change. Barriers for electrons failed the same check (1.6 eV off, no better than no change), and oxynitrides, the interface's own dipole and the other properties are unchecked.", "properties": {"barrier for holes": {"bar": "missed, with an error in a change of 0.63 eV, where 0.5 was allowed and predicting no change gives 1.03", "least_change_taken_as_resolved": "0.65 eV"}}, "failed": {"barrier for electrons": "an error in a change of 1.63 eV, against a bar of 0.50 and 1.60 for predicting no change"}}, "known_limit": "Against 12 measured cases on GaN and SiC, ten of this method's conduction edges were within about 0.8 eV, as often high as low. MgO's was about 3 eV too low, and that of an oxide of Al and Ti 1.5 eV too high. So a change in the barrier for electrons between insulators was no better than predicting none.", "caveats": ["By our own rule, a cell is partly crystallised if its cations' strongest Bragg peak is over half a perfect crystal's. Glassy ones have 0.15 to 0.4 of it, and some lie between.", "The hybrid's gaps of these glasses can miss those of real films by about 2 eV either way. Silica's is 9.9 eV against a measured 8.9 (Afanas'ev and Stesmans, 2000), and MgO's barriers on GaN are 2.3 eV for holes and 0.1 for electrons, against a measured 1.2 and 2.8 (Supardan and colleagues, 2019)."], "quench_ps": 14.4, "partly_crystallised": false, "density_g_cm3": 4.371, "optical_permittivity_zz": 3.52, "gap_ev": {"r2scan": 4.471, "hse06": 5.538, "dielectric_dependent_pbe0": 6.596, "dielectric_dependent_pbe0_with_vibrations": 6.335}, "cations": {"Be": {"anions_around": 3.5, "median_bond_angstrom": 1.597}, "Y": {"anions_around": 7.077, "median_bond_angstrom": 2.337}}, "largest_force_left_ev_angstrom": 0.038, "structure_from_learned_potential": {"lattice_angstrom": [[11.061, 0.0, 0.0], [0.0, 11.061, 0.0], [0.0, 0.0, 11.061]], "sites_fractional": [["O", 0.5041, 0.9459, 0.0537], ["O", 0.706, 0.0108, 0.4872], ["O", 0.9953, 0.7591, 0.7472], ["O", 0.8106, 0.7579, 0.2635], ["O", 0.9897, 0.6291, 0.5137], ["O", 0.1684, 0.2341, 0.8729], ["O", 0.1102, 0.4907, 0.858], ["Y", 0.1923, 0.6499, 0.7689], ["Y", 0.1051, 0.2645, 0.2277], ["Y", 0.35, 0.9686, 0.5583], ["O", 0.807, 0.6452, 0.8782], ["O", 0.7318, 0.5605, 0.0806], ["O", 0.264, 0.1314, 0.4564], ["O", 0.1032, 0.4614, 0.3157], ["Be", 0.2848, 0.9065, 0.7805], ["O", 0.2113, 0.8264, 0.8749], ["Y", 0.1631, 0.7194, 0.4641], ["Be", 0.7441, 0.4381, 0.1566], ["Y", 0.3845, 0.7947, 0.9704], ["Y", 0.6828, 0.8248, 0.4248], ["O", 0.5177, 0.5908, 0.3591], ["Y", 0.893, 0.0942, 0.4362], ["Y", 0.4294, 0.1507, 0.0592], ["Be", 0.5832, 0.4906, 0.6519], ["Y", 0.1494, 0.6047, 0.1714], ["Y", 0.8956, 0.5783, 0.3498], ["Be", 0.1864, 0.09, 0.8829], ["O", 0.2864, 0.6212, 0.3294], ["O", 0.0825, 0.4071, 0.0762], ["Be", 0.8256, 0.126, 0.7074], ["Be", 0.9441, 0.7869, 0.2321], ["Be", 0.8415, 0.5553, 0.9842], ["Y", 0.3881, 0.4269, 0.312], ["O", 0.826, 0.2243, 0.5948], ["Y", 0.0044, 0.3268, 0.7897], ["Y", 0.5264, 0.7445, 0.696], ["Be", 0.5863, 0.4653, 0.0493], ["O", 0.2271, 0.8276, 0.6365], ["O", 0.1193, 0.255, 0.6309], ["O", 0.2776, 0.0531, 0.9879], ["Y", 0.9365, 0.7903, 0.9334], ["O", 0.6646, 0.3482, 0.0684], ["Be", 0.8537, 0.3583, 0.571], ["O", 0.2587, 0.8004, 0.1367], ["O", 0.4691, 0.5547, 0.5889], ["Be", 0.186, 0.0221, 0.3797], ["O", 0.5804, 0.8671, 0.2612], ["O", 0.6349, 0.1349, 0.9732], ["O", 0.0431, 0.2339, 0.4138], ["Y", 0.6663, 0.7478, 0.1054], ["Be", 0.373, 0.2265, 0.4802], ["Be", 0.9579, 0.1222, 0.9328], ["Be", 0.0269, 0.4971, 0.9726], ["O", 0.8806, 0.0053, 0.6434], ["O", 0.7186, 0.2303, 0.3454], ["O", 0.7758, 0.9087, 0.0218], ["O", 0.8965, 0.4244, 0.9523], ["Y", 0.0875, 0.4204, 0.508], ["O", 0.4287, 0.2634, 0.8999], ["O", 0.0442, 0.013, 0.9075], ["Be", 0.7923, 0.354, 0.3329], ["Be", 0.4766, 0.6402, 0.4798], ["O", 0.7107, 0.4683, 0.2943], ["O", 0.3194, 0.3622, 0.5193], ["O", 0.4795, 0.6928, 0.1154], ["O", 0.3463, 0.441, 0.7606], ["Be", 0.8561, 0.9411, 0.1373], ["Be", 0.1276, 0.1659, 0.5093], ["Y", 0.6265, 0.9649, 0.8815], ["O", 0.5636, 0.1101, 0.2121], ["O", 0.6021, 0.7553, 0.8991], ["O", 0.8805, 0.1749, 0.8291], ["O", 0.432, 0.9065, 0.7758], ["Y", 0.847, 0.6424, 0.6597], ["O", 0.0419, 0.7182, 0.2955], ["Be", 0.4155, 0.5746, 0.0918], ["O", 0.7313, 0.6291, 0.4677], ["Y", 0.0589, 0.9456, 0.693], ["O", 0.4863, 0.26, 0.3898], ["O", 0.2975, 0.2918, 0.1642], ["Y", 0.2613, 0.382, 0.9745], ["O", 0.8661, 0.3573, 0.1919], ["O", 0.2685, 0.8967, 0.3906], ["O", 0.2202, 0.566, 0.5876], ["Y", 0.6255, 0.1972, 0.554], ["O", 0.6808, 0.0773, 0.7196], ["Y", 0.3946, 0.7785, 0.2807], ["O", 0.9734, 0.8656, 0.1223], ["O", 0.0788, 0.018, 0.4973], ["Be", 0.5589, 0.9755, 0.1796], ["O", 0.9159, 0.4448, 0.6606], ["Be", 0.3385, 0.4812, 0.6097], ["O", 0.5564, 0.5018, 0.9099], ["O", 0.2919, 0.5724, 0.0307], ["O", 0.8398, 0.0286, 0.241], ["O", 0.4379, 0.1497, 0.5968], ["O", 0.7077, 0.8287, 0.6415], ["O", 0.4746, 0.4605, 0.1364], ["Be", 0.6497, 0.5564, 0.3776], ["Be", 0.9418, 0.3443, 0.065], ["Y", 0.6234, 0.3001, 0.8667], ["Be", 0.7414, 0.9675, 0.6255], ["O", 0.4796, 0.7827, 0.4964], ["Be", 0.5837, 0.202, 0.3121], ["O", 0.9855, 0.6236, 0.0332], ["O", 0.9539, 0.1965, 0.053], ["Y", 0.1499, 0.9555, 0.097], ["O", 0.6548, 0.5903, 0.7183], ["O", 0.235, 0.0398, 0.7457], ["Y", 0.3075, 0.244, 0.7178], ["Y", 0.7584, 0.1775, 0.1332], ["Be", 0.4336, 0.5277, 0.8327], ["O", 0.1424, 0.0662, 0.2521], ["O", 0.8713, 0.4, 0.4415], ["Be", 0.6621, 0.6243, 0.8602], ["O", 0.39, 0.6583, 0.816], ["O", 0.6102, 0.3576, 0.6695]]}, "structure_after_r2scan": {"lattice_angstrom": [[11.127, 0.003, -0.047], [0.003, 11.058, -0.102], [-0.047, -0.102, 11.074]], "sites_fractional": [["O", 0.5096, 0.9368, 0.0556], ["O", 0.7066, 0.0141, 0.4904], ["O", 0.9941, 0.761, 0.7436], ["O", 0.8133, 0.7788, 0.2796], ["O", 0.9843, 0.6285, 0.5073], ["O", 0.163, 0.2333, 0.8679], ["O", 0.1155, 0.4907, 0.8514], ["Y", 0.1879, 0.6584, 0.7618], ["Y", 0.1137, 0.2502, 0.2142], ["Y", 0.3393, 0.9585, 0.5716], ["O", 0.8197, 0.6553, 0.8806], ["O", 0.7737, 0.5841, 0.1009], ["O", 0.2603, 0.1266, 0.4597], ["O", 0.1709, 0.4251, 0.3116], ["Be", 0.2949, 0.9442, 0.8352], ["O", 0.212, 0.8259, 0.8818], ["Y", 0.1574, 0.7157, 0.4587], ["Be", 0.7447, 0.4544, 0.1516], ["Y", 0.3887, 0.7751, 0.9754], ["Y", 0.6753, 0.8307, 0.4346], ["O", 0.509, 0.5916, 0.369], ["Y", 0.8912, 0.097, 0.4325], ["Y", 0.4282, 0.1366, 0.0458], ["Be", 0.5818, 0.4928, 0.6589], ["Y", 0.1567, 0.5962, 0.1685], ["Y", 0.8757, 0.5894, 0.3467], ["Be", 0.1742, 0.0928, 0.876], ["O", 0.2836, 0.6275, 0.3297], ["O", 0.0879, 0.4148, 0.0775], ["Be", 0.8275, 0.1334, 0.706], ["Be", 0.946, 0.7897, 0.2347], ["Be", 0.8618, 0.5697, 0.9902], ["Y", 0.3721, 0.4325, 0.3377], ["O", 0.8254, 0.2287, 0.5891], ["Y", 0.0037, 0.334, 0.784], ["Y", 0.5227, 0.7453, 0.7055], ["Be", 0.5458, 0.4305, 0.0554], ["O", 0.2081, 0.8153, 0.6233], ["O", 0.1124, 0.2555, 0.6221], ["O", 0.2819, 0.0325, 0.9582], ["Y", 0.949, 0.7998, 0.9321], ["O", 0.6632, 0.3629, 0.066], ["Be", 0.8536, 0.3616, 0.563], ["O", 0.2658, 0.7984, 0.1383], ["O", 0.4683, 0.5547, 0.5961], ["Be", 0.191, 0.0164, 0.3774], ["O", 0.5782, 0.872, 0.2682], ["O", 0.6365, 0.1374, 0.9726], ["O", 0.0424, 0.2286, 0.4016], ["Y", 0.6706, 0.7543, 0.1113], ["Be", 0.3746, 0.215, 0.4805], ["Be", 0.9602, 0.1314, 0.9317], ["Be", 0.0374, 0.5014, 0.9667], ["O", 0.8793, 0.0086, 0.6462], ["O", 0.7145, 0.238, 0.3402], ["O", 0.7823, 0.9107, 0.0214], ["O", 0.9052, 0.4347, 0.9523], ["Y", 0.0907, 0.4112, 0.4947], ["O", 0.4255, 0.2435, 0.8845], ["O", 0.0436, 0.0176, 0.9068], ["Be", 0.7895, 0.3601, 0.3273], ["Be", 0.473, 0.6424, 0.4903], ["O", 0.7035, 0.4753, 0.2937], ["O", 0.3231, 0.3534, 0.5271], ["O", 0.4895, 0.68, 0.1244], ["O", 0.3391, 0.4344, 0.7576], ["Be", 0.8626, 0.949, 0.1362], ["Be", 0.1238, 0.1617, 0.5016], ["Y", 0.6321, 0.9655, 0.8808], ["O", 0.5628, 0.114, 0.2059], ["O", 0.6053, 0.7536, 0.9058], ["O", 0.8842, 0.1825, 0.8275], ["O", 0.4324, 0.908, 0.7922], ["Y", 0.851, 0.64, 0.6584], ["O", 0.0355, 0.7005, 0.2856], ["Be", 0.4161, 0.5655, 0.1017], ["O", 0.7223, 0.6334, 0.4729], ["Y", 0.0587, 0.9431, 0.685], ["O", 0.4821, 0.2535, 0.3914], ["O", 0.2883, 0.2524, 0.1222], ["Y", 0.2663, 0.377, 0.9688], ["O", 0.8634, 0.3682, 0.1897], ["O", 0.2685, 0.8928, 0.3941], ["O", 0.2184, 0.5586, 0.5812], ["Y", 0.6222, 0.1968, 0.5524], ["O", 0.6827, 0.0883, 0.7218], ["Y", 0.396, 0.7785, 0.2856], ["O", 0.9785, 0.8698, 0.1283], ["O", 0.0734, 0.0154, 0.4906], ["Be", 0.5576, 0.9774, 0.1825], ["O", 0.9092, 0.4486, 0.6577], ["Be", 0.3349, 0.476, 0.6151], ["O", 0.5133, 0.4729, 0.9262], ["O", 0.2981, 0.5736, 0.0307], ["O", 0.8454, 0.0433, 0.2348], ["O", 0.4383, 0.1396, 0.5956], ["O", 0.6974, 0.8405, 0.6567], ["O", 0.4509, 0.443, 0.1531], ["Be", 0.6397, 0.5573, 0.3822], ["Be", 0.9451, 0.3549, 0.066], ["Y", 0.615, 0.2974, 0.8608], ["Be", 0.7399, 0.9754, 0.6316], ["O", 0.4758, 0.7844, 0.508], ["Be", 0.5797, 0.206, 0.3084], ["O", 0.0067, 0.6332, 0.0204], ["O", 0.9568, 0.2059, 0.0527], ["Y", 0.1577, 0.9477, 0.089], ["O", 0.6551, 0.5901, 0.7317], ["O", 0.2307, 0.038, 0.7402], ["Y", 0.303, 0.2392, 0.7102], ["Y", 0.7579, 0.1875, 0.1317], ["Be", 0.4197, 0.5211, 0.8344], ["O", 0.1569, 0.0557, 0.2459], ["O", 0.8759, 0.4041, 0.4333], ["Be", 0.6856, 0.6511, 0.8553], ["O", 0.3862, 0.6537, 0.813], ["O", 0.6081, 0.3594, 0.6694]]}, "run_times": ["r²SCAN and HSE06 on the channel's crystal in our DFT code (4 atoms): 11 s on 16 vCPUs (Intel Xeon).", "melt, quench and vibrations of the glass with PET-MAD, 6 runs (117 atoms): 1,626 to 2,444 s each on 4 vCPUs (AMD EPYC).", "r²SCAN relaxation of the glass in our DFT code, 6 runs (117 atoms): 111 to 686 s each on 16 vCPUs (AMD EPYC, Intel Xeon).", "levels of the glass in our DFT code, once with HSE06 and twice with dielectric-dependent PBE0, 6 runs (117 atoms): 167 to 436 s each on 16 vCPUs (AMD EPYC, Intel Xeon).", "melt and quench of the insulator on the channel with PET-MAD, 10 runs (303 atoms): 709 to 1,813 s each on 16 vCPUs (AMD EPYC, Intel Xeon).", "r²SCAN relaxation of the stack in our DFT code, 10 runs (393 atoms): 286 to 1,005 s each on 16 vCPUs (AMD EPYC, Intel Xeon)."]}